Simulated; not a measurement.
{"formula": "NaVSi2O6", "space_group": "C2/c", "property": "orbital make-up of the electronic states", "method": {"name": "r²SCAN+U (U = 1 eV on V), with Löwdin's projections of the states", "program": "our DFT code", "known_error": "In our tests on eleven compounds of Cr to Ni, VASP's U, which acts on other orbitals than our DFT code's, gave the d states 1 to 9 points more of the valence edge, in one made the lowest empty state another band's, and moved the d states' centre up by up to 0.4 eV and the anion's p down by up to 0.6 in the five where those were compared, while another choice of orbitals often changes a share by 10 to 60% of itself."}, "notes": ["Our DFT code projects the states on free atoms' orbitals, made orthogonal by Löwdin's method, and our own script averages over energy, so counts and shares are approximate.", "A shell's centre is the mean energy of the middle 80% of its filled states, over all its element's atoms, and its marks are the means around their 10% and 90% points. Its count includes its share of the bonds, so a formally empty shell has one too.", "What a shell has below the lowest energy that is counted, as in the 2s bands of N, O and F, is left out, so its count can be short.", "Energies are from the valence-band top, and states are counted down to −12 eV. A shell may have gaps between its marks, so its centre is a mean and needn't be a level. Weight in a distant band can pull a mark far out, and the centre too.", "The U lowers the filled states of the shell that it acts on and raises the empty ones, so these figures depend on its size.", "The shares of the highest filled and the lowest empty state are means over any states that are degenerate with them. Those within 0.3 eV can differ, since a flatter band nearby can outweigh that state.", "The rest of the states lies in shells that aren't named, such as most elements' outer s, or in no orbital, as between the atoms. Most metals' empty p shells aren't projected on, so their neighbours' counts and shares take in part of that weight.", "The remaining notes are on the crystal's structure and ground state.", "In our tests on oxides, the gap in r²SCAN with a U missed measured ones by 0.5 eV on average, and was about as often too wide as too narrow.", "r²SCAN+U can choose the wrong magnetic order, or give one to a crystal that really has none."], "caution": "The crystal's structure or ground state is in some doubt; see the notes after the results.", "structure": {"cell": {"a": 9.657, "b": 8.72, "c": 5.303, "beta": 106.69}, "sites": [["Na", "4e", 0, 0.199, 0.25], ["V", "4e", 0, 0.5935, 0.25], ["Si", "8f", 0.2078, 0.091, 0.7581], ["O", "8f", 0.1165, 0.4189, 0.1479], ["O", "8f", 0.1372, 0.2573, 0.6904], ["O", "8f", 0.1475, 0.01, 0.9852]], "relaxed_in": "r²SCAN+U (U = 1 eV on V)", "starting_structure": "a measured one from the Crystallography Open Database"}, "values": {"filled_shells": {"V 3d": {"electrons_per_atom": 3.1, "centre_eV": -2.14, "lower_mark_eV": -6.2, "upper_mark_eV": 0.0}, "Si 3p": {"electrons_per_atom": 0.9, "centre_eV": -6.26, "lower_mark_eV": -8.5, "upper_mark_eV": -3.6}, "O 2p": {"electrons_per_atom": 5.2, "centre_eV": -4.45, "lower_mark_eV": -7.6, "upper_mark_eV": -2.4}}, "shares_within_0.3_eV_of_the_valence_band_top_percent": {"V 3d": 77, "O 2p": 20, "Si 3p": 1, "the rest": 2}, "shares_within_0.3_eV_of_the_conduction_band_bottom_percent": {"V 3d": 86, "O 2p": 10, "Si 3p": 1, "the rest": 2}, "shares_of_the_highest_filled_state_percent": {"V 3d": 74, "O 2p": 23, "Si 3p": 1, "the rest": 1}, "shares_of_the_lowest_empty_state_percent": {"V 3d": 86, "O 2p": 10, "Si 3p": 1, "the rest": 3}}, "ground_state": {"method": "r²SCAN+U", "program": "our DFT code", "energy_above_hull_meV_per_atom": 0, "magnetic_order": "antiferromagnetic"}, "notes_on_the_results": {"notes": ["The remaining notes are on the crystal's structure and ground state.", "The electrons with a U may settle in several states, and this is the lowest that a search found in this cell."]}, "run_times": {"this_property": ["Our DFT code, r²SCAN+U single point with density of states (20 atoms, 80 k-points, 891-point k-mesh for the density of states, spin-polarised): 1.7 min on 16 vCPUs (AMD EPYC)."]}}